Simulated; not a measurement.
{"formula": "Rb2BaTa2O7", "space_group": "I4/mmm", "property": "band gap", "method": {"name": "HSE06, without phonons or spin–orbit coupling, but for the values that name the coupling", "program": "dft", "known_error": "In our tests on 25 oxides of early transition metals to which it gave 2 to 4 eV, HSE06 missed the measured gap, mostly an edge of absorption, by 0.4 eV on average, and was usually too wide."}, "notes": ["The change that spin–orbit coupling makes to the gap is from HSE06 made self-consistent with it.", "Coordinates of k are in the reciprocal axes of the conventional cell."], "structure": {"cell": {"a": 4.031, "c": 22.737}, "sites": [["Rb", "4e", 0, 0, 0.1931], ["Ba", "2a", 0, 0, 0], ["Ta", "4e", 0, 0, 0.405], ["O", "2b", 0, 0, 0.5], ["O", "4e", 0, 0, 0.3239], ["O", "8g", 0, 0.5, 0.0881]], "relaxed_in": "r²SCAN", "starting_structure": "a calculated one, made by putting other elements into a structure from the Materials Project or the Crystallography Open Database and relaxing it with the learned potential PET-OMat"}, "values": {"band_gap_eV": 3.59, "gap_type": "indirect", "valence_top_at": "zone-boundary point k = (0.5, 0.5, 0)", "conduction_bottom_at": "Γ", "least_direct_gap_eV": 3.94, "least_direct_gap_at": "zone-boundary point k = (0, 0, 1)", "band_gap_with_spin_orbit_eV": 3.58, "least_direct_gap_with_spin_orbit_eV": 3.87}, "ground_state": {"method": "r²SCAN", "program": "dft", "energy_above_hull_meV_per_atom": 0, "band_gap_eV": 2.6, "band_gap_with_spin_orbit_eV": 2.58, "magnetic_order": "none"}, "run_times": {"this_property": ["HSE06 single point with band energies, 2 runs (12 atoms): 8 s (25 k-points, bands at 2 k-points) and 56 s (49 k-points, bands at 4 k-points) on 16 vCPUs.", "HSE06+SOC single point with band energies (12 atoms, 25 k-points, bands at 2 k-points): 32 s on 16 vCPUs (AMD EPYC).", "Together these used 26 vCPU-minutes."]}}